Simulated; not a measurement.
{"formula": "Mg2CrN3", "space_group": "Cmc2_1", "property": "effective masses", "method": {"name": "r²SCAN without spin–orbit coupling or phonons, as the bare bands' conductivity masses, averaged over each edge's carriers at 300 K", "program": "The DFT code and BoltzTraP2 26.3.1", "known_error": "We have no test on magnets or on bands as narrow as its holes', whose masses depend strongly on the functional, and whose real carriers often hop as small polarons."}, "notes": ["A carrier's mass is the harmonic mean over directions.", "The distance to the next band is the least at one k-point, among the states within 0.1 eV of the edge.", "A density-of-states mass is that of one band with both spins which would hold as many carriers.", "The moments are held in their order, which a real crystal may have lost at 300 K. Another order, even of nearly the same energy, can halve or double a heavy mass.", "Coordinates of k are in the reciprocal axes of the conventional cell.", "The remaining notes are on the crystal's structure and ground state.", "r²SCAN can choose the wrong magnetic order, or give one to a crystal that really has none."], "caution": "Some of these results are doubtful; see the notes after them.", "structure": {"cell": {"a": 9.978, "b": 5.821, "c": 4.83}, "sites": [["Mg", "8b", 0.1625, 0.17, 0], ["Cr", "4a", 0, 0.3279, 0.4841], ["N", "4a", 0, 0.3716, 0.1079], ["N", "8b", 0.1492, 0.1844, 0.555]], "relaxed_in": "r²SCAN", "starting_structure": "a calculated one from the Materials Project"}, "values": {"electron_mass_mₑ": 1.8, "electron_masses_by_direction_mₑ": {"along b": 1.1, "along c": 2.2, "along a": 2.9}, "electron_density_of_states_mass_mₑ": 1.8, "effective_density_of_conduction_states_at_300_K_per_cm3": 6.3e+19, "conduction_bottom_at": "near k = (0.01, 0.4, 0.01)", "distance_to_the_next_conduction_band_of_its_spin_eV": 0.92, "distance_to_the_conduction_bottom_of_the_other_spin_eV": 0.9, "hole_mass_mₑ": 4.8, "hole_masses_by_direction_mₑ": {"along b": 4.7, "along c": 4.8, "along a": 4.9}, "hole_density_of_states_mass_mₑ": 4.3, "effective_density_of_valence_states_at_300_K_per_cm3": 2.3e+20, "valence_top_at": "near k = (0, 0.29, 0)", "distance_to_the_next_valence_band_of_its_spin_eV": 0.05, "distance_to_the_valence_top_of_the_other_spin_eV": 1.29}, "ground_state": {"method": "r²SCAN", "program": "dft", "energy_above_hull_meV_per_atom": 26, "magnetic_order": "ferromagnetic"}, "notes_on_the_results": {"notes": ["The gap of these bands, 0.26 eV, is well under HSE06's, 1.72, but HSE06 can overstate the gaps of such compounds, so either may be the nearer.", "The real crystal may be a metal, without these band edges.", "The remaining notes are on the crystal's structure and ground state.", "Calculated moments can open a gap as narrow as this crystal's in one that is really a metal, as r²SCAN's do in TaSe₂, though a real gap may also be wider."]}, "run_times": {"this_property": ["r²SCAN single point with band energies, 6 runs (12 atoms, 256 k-points, spin-polarised): from 11 s (bands at 16 k-points) to 26 s (bands at 320 k-points) on 16 vCPUs (AMD EPYC), summing to 2.0 min.", "r²SCAN single point with band energies (12 atoms, 256 k-points, bands at 1 k-point, spin-polarised): 33 s on 4 vCPUs (AMD EPYC).", "BoltzTraP2, band interpolation and Boltzmann transport (12 atoms, 4 bands, 586 irreducible k-points): 26 s on 4 vCPUs (AMD EPYC).", "Together these used 35 vCPU-minutes."]}}